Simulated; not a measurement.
{"formula": "HfTiO4", "space_group": "I4_1/a", "property": "point defect", "of": {"defect": "Al on Ti's site"}, "method": {"name": "r²SCAN supercell at one k-point, searched from several starting structures in PBEsol, relaxed in VASP, given its energies by single points in our DFT code, corrected for its size, and set against HSE06's band edges", "program": "VASP 6.6.1 for the supercells' structures, with our DFT code for their energies, our DFT code for the band edges and the permittivity, and pydefect 0.10.1 for the correction", "known_error": "Twenty-four acceptors' levels were 0.26 eV from measured ones on average, and mostly too deep; formation energies were 0.5 eV off for Schottky and Frenkel pairs, nearly all in halides, and a like calculation of neutral oxygen vacancies was 0.8 eV off. All those tests but the oxygen vacancies' had VASP's energies for the supercells, and not our DFT code's. The cells weren't relaxed again in our DFT code, which would usually change the energies only slightly."}, "notes": ["This Al has no valence electron left to give once the defect's charge is −1, so at +1 the further holes are on the host's atoms. Only the nearest neighbours are listed, so longer bonds may be left out. In such a compound of Ti, HSE06's gap may be too wide as well as too narrow, and the levels' depths err with it. The edges' error also passes into the formation energies of charged states, and of those with a shallow or localised carrier.", "The remaining notes are on the crystal's structure and ground state.", "In a wide-gap oxide of Ti, V, Nb, Ta, Mo or W, the gap in r²SCAN is typically 0 to 15% below the measured edge of absorption, by our tests."], "values": {"host_band_gap_eV": 4.97, "stable_charges": null, "transition_levels": [{"charges": "+1/-1", "above_valence_band_eV": null, "below_conduction_band_eV": null}], "formation_energy_with_fermi_level_at_valence_band_top_eV": {"+1": null, "-1": 2.54}, "formation_energy_with_fermi_level_in_mid_gap_eV": 0.06, "growth_for_these_energies": {"favours_the_defect": "most", "chemical_potentials_from_elements_at_0_K_eV": {"Al": -6.62, "Ti": -7.78}, "in_equilibrium_with": ["the phases into which the crystal would decompose, in its place", "O₂ gas at 1000 K and 1 bar", "solid TiO₂ from the Materials Project", "solid Al₂O₃ from the Materials Project"]}}, "structure": {"origin_choice": 2, "cell": {"a": 4.944, "c": 10.421}, "sites": [["Hf", "4a", 0, 0.25, 0.125], ["Ti", "4b", 0, 0.25, 0.625], ["O", "16f", 0.1862, 0.0172, 0.2885]], "relaxed_in": "r²SCAN", "starting_structure": "a calculated one from the Alexandria database"}, "ground_state": {"method": "r²SCAN", "program": "our DFT code", "energy_above_hull_meV_per_atom": 19, "magnetic_order": "none"}, "notes_on_the_results": {"notes": ["Charges from +1 to −1 were calculated, in a supercell of 96 atoms whose images lie 9.9 Å apart. There, at one mean-value k-point, away from Γ, VASP relaxed a range of defect structures with PBEsol, and then, with r²SCAN, the best at each charge that the defect held. A relaxation stops, often at its first step in the second functional, once it is predicted to gain under 4 meV more in the first or 8 meV in the second, and that gain is counted. One that runs out of steps may have up to 50 meV left. The size correction (after Kumagai and Oba) uses a static permittivity of 16 to 34 by axis.", "Aligned by the mean electrostatic potential, HSE06's valence-band top lies 0.67 eV below r²SCAN's, and its conduction-band bottom 0.64 eV above r²SCAN's, whose gap is 3.66 eV with the supercell's settings. These values leave out spin–orbit coupling, which hardly changes the ground state's gap. Unless it is said below, a deep level stays put while those edges move, so its depth changes by that edge's shift.", "The formation energies and levels are from single points in our DFT code with r²SCAN, at the same k-point, on the structures that VASP relaxed: the perfect cell's and the defect's at charges of +1 and −1, and also as the trapped hole distorts it. The elements' energies are our DFT code's too, as the chemical potentials are. The structures, the spins, the orbitals that decide which states count and the relaxation that follows a capture are VASP's. So are r²SCAN's own gap and band edges above. The further structures were compared by VASP's energies too.", "At a charge of −1, it has 4 O at 1.81 Å, where Ti had 4 O at 1.85 Å. At a charge of +1, it has 5 O at 1.77 to 2.09 Å, where Ti had 4 O at 1.85 Å, and lies 0.5 Å off the site, and one O atom has moved 1.0 Å off its site, and two O have formed a bond of 1.50 Å.", "These energies put the crystal 19 meV per atom above its competing phases of other formulas, which is within the functional's error, so it is taken as level with them, which narrows the chemical potentials' range or fixes them.", "The following capture's numbers are only for information, and aren't settled, since one of its two states is never stable. At a charge of 0 the defect can capture an electron from the conduction-band bottom, which frees 4.17 eV. The atoms then move, and give 1.32 eV to phonons, so the emission peaks at 2.85 eV. Of that relaxation, 0.31 eV is the correction for the cell's size, mostly for the ions' polarisation beyond it. The motion and its forces are only those within the cell. By the forces that set off that motion, the phonons' mean energy is 49 meV, and so the Huang–Rhys factor is 27. That makes the band 0.60 eV wide at half its height in the cold, and 0.70 eV at 300 K. The two states' parabolas cross 1.5 eV up, which is the classical barrier to capture without light. The atoms can also come to rest in another structure, as the check of that charge shows, and the energy that they give to phonons includes the further fall from there. Any error in HSE06's gap passes into these energies. This capture is at the level (0/−1), 0.79 eV above the valence-band top and 4.17 eV below the conduction-band bottom. That isn't among the levels above, since the state at a charge of 0 misses being stable by 0.02 eV where it comes nearest. In that state the hole traps itself. 71% of its orbital is on one O. The O's bond to Al, of 1.82 Å, lengthens by 0.07 Å, its 2 bonds to Hf, of 2.13 to 2.34 Å, lengthen by 0.10 Å, and its bond to Ti, of 2.35 Å, lengthens by 0.56 Å. The O moves 0.30 Å relative to those neighbours. One pair of parabolas doesn't describe a move with two such ends, so the phonons' energy, the Huang–Rhys factor, the width and the barrier can't be trusted. The electron is taken from its band's edge, though by this method it first traps itself in this crystal, by 0.65 eV, which would lower the zero-phonon line by as much. In our tests in GaN, this method's emission peaks were 0.15 to 0.9 eV too low.", "As a check, the structure that traps the hole was relaxed in r²SCAN without it, at a charge of −1. It ended in another structure, 0.01 eV above the state that is counted, or 0.02 eV above it with the size correction.", "With the Fermi level at the valence-band top, the formation energy is 1.75 eV at a charge of 0. By these runs that charge is never stable.", "O₂ is taken as no richer than at 1000 K and 1 bar, and all else is at 0 K. With the Fermi level less than 2.42 eV below the conduction-band bottom its energy is below zero, so it would form until it had pushed the Fermi level back.", "With two or more holes, this defect may have a lower structure than the search found, since two O atoms can then bond, and not every pair was tried. So the values that this is likeliest to change aren't given, and the others are for the structures that were found."]}, "run_times": {"this_property": ["Our DFT code, r²SCAN single point (12 atoms, 75 k-points): 7 s on 4 vCPUs (Intel Xeon).", "Our DFT code, HSE06 single point with band energies (12 atoms, 4×4×4 k-mesh, bands at 3 k-points): 39 s on 16 vCPUs (AMD EPYC).", "Our DFT code, r²SCAN single point with band energies (12 atoms, 147 k-points, bands at 4 k-points): 9 s on 4 vCPUs (AMD EPYC).", "Our DFT code, r²SCAN DFPT Γ-point phonons, permittivity and Born charges with their ground state (12 atoms, 75 k-points, further k-points of its own for the field's response): 19 s on 16 vCPUs (AMD EPYC).", "pydefect, finite-size charge corrections, 22 runs: 2 to 5 s each on 4 vCPUs (AMD EPYC), summing to 72 s.", "Our DFT code, r²SCAN single point, 4 runs (96 atoms, 1 k-point): from 79 s (charged cell) to 91 s on 4 vCPUs (Intel Xeon), summing to 5.7 min.", "Our DFT code, r²SCAN single point with band energies (12 atoms, 147 k-points, bands at 18 k-points): 8 s on 4 vCPUs (Intel Xeon).", "Its runs, timed or not, include those on the perfect crystal, and any on an element, but not those behind its hull of competing phases."]}}